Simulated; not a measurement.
{"formula": "CsNpPuO6", "space_group": "C2/m", "property": "relaxed structure and formation energy", "method": {"name": "r²SCAN", "program": "dft", "known_error": "On compounds of Pa to Cm in our tests, with or without rVV10, it missed over 50 measured formation enthalpies by 0.07 to 0.08 eV per atom and 147 volumes by 2.2% on average."}, "notes": ["A learned potential took the relaxation's first steps, and DFT finished it. No distortion of lower symmetry was looked for, except any that an order of spins or orbitals brings, so the crystal may be unstable against one.", "The hull is built from a list of measured and predicted phases of these elements, in the same method. Most of those were relaxed by a learned potential and then loosely by DFT, which in a few left the potential's cell as it was.", "In our tests the cohesive energies of Th to Cm missed by up to 1 eV per atom.", "The density takes Pu's mass number as 244.", "A label such as Np1 counts that element's sites, in the structure's order.", "The formation energy is relative to bcc Cs, α-Np, distorted δ-Pu (not its usual form, antiferromagnetic in r²SCAN, unlike the real metal) and O₂ molecules.", "Our list of phases has no other structure of this formula, so none was compared.", "A partly filled 5f shell has several states in r²SCAN, and a calculation can end in one that is up to 0.1 eV per atom above the lowest, with another gap and another ranking of the magnetic orders. An order of the 5f electrons can distort a crystal far more here than it really does: in our tests it strained a cubic one by 3.5%.", "The moments on neptunium and plutonium are the spins alone, without the orbital moment, which opposes the spin and is usually as large or larger. The real moments on neptunium and plutonium, and their order, may be quite different, or they may vanish.", "Neptunium and plutonium have no stable isotopes, so this crystal is radioactive.", "r²SCAN can choose the wrong magnetic order, or give one to a crystal that really has none."], "caution": "Some of these results are doubtful; see the notes after them.", "values": {"formation_energy_eV_per_atom": -2.914, "energy_above_hull_meV_per_atom": 39, "cohesive_energy_eV_per_atom": 5.73, "band_gap_eV": 1.02, "gap_is_direct": false, "least_direct_gap_eV": 1.07, "density_g_per_cm3": 6.89, "volume_Å3_per_atom": 19.02, "magnetic_order": "ferrimagnetic", "kind_of_order_is_decided_in_this_method": false, "net_moment_μB_per_formula_unit": 3.0, "dimensions_of_bonding": 3, "is_polar": false, "nearest_neighbours_Å": {"Np–O": 1.96, "Pu–O": 2.08, "Cs–O": 3.37}, "neighbours": {"Cs": "18 O at 3.37 to 4.11 Å", "Np1": "6 O (2 at 1.96 and 4 at 2.11 Å) [NpO₆ octahedron]", "Np2": "6 O (4 at 1.98 and 2 at 2.24 Å) [NpO₆ octahedron, uneven bonds]", "Pu": "6 O (2 at 2.08, 2 at 2.09 and 2 at 2.22 Å) [PuO₆ octahedron]", "O1": "2 Np at 1.96 and 2.24 Å (141° apart) and 3 Cs (1 at 3.50 and 2 at 3.95 Å)", "O2": "2 Pu at 2.09 Å (137° apart) and 1 Cs at 3.37 Å", "O3": "1 Np at 1.98 Å, 1 Pu at 2.22 Å and 3 Cs (1 at 3.49, 1 at 3.91 and 1 at 4.02 Å)", "O4": "1 Pu at 2.08 Å, 1 Np at 2.11 Å and 2 Cs at 3.38 and 3.91 Å"}, "shortest_distances_of_other_pairs_Å": {"Pu–Pu": 3.89, "Np–Pu": 3.92, "Np–Np": 3.96}, "lowest_mixture_of_other_formulas": [{"formula": "CsNpO4", "space_group": "P2_1/c", "share_of_atoms": 0.667, "formation_energy_eV_per_atom": -2.639, "structure_is_by_analogy": true}, {"formula": "PuO2", "space_group": "Fm-3m", "share_of_atoms": 0.333, "formation_energy_eV_per_atom": -3.581, "structure_is_from": "the Materials Project"}], "energy_above_that_mixture_meV_per_atom": 39}, "structure": {"cell": {"a": 13.61, "b": 7.783, "c": 7.929, "beta": 125.38}, "sites": [["Cs", "4i", 0.3775, 0, 0.6382], ["Np", "2a", 0, 0, 0], ["Np", "2c", 0, 0, 0.5], ["Pu", "4e", 0.25, 0.25, 0], ["O", "4i", 0.0631, 0, 0.2941], ["O", "4i", 0.3188, 0, 0.0687], ["O", "8j", 0.1201, 0.1812, 0.6692], ["O", "8j", 0.1255, 0.1934, 0.0638]], "relaxed_in": "r²SCAN", "before_relaxation": {"source": "a calculated one from the Alexandria database", "space_group": "Imma", "cell": {"a": 7.816, "b": 7.942, "c": 11.165}, "sites": [["Cs", "4e", 0, 0.25, 0.6243], ["Np", "4a", 0, 0, 0], ["Pu", "4c", 0.25, 0.25, 0.25], ["O", "4e", 0, 0.25, 0.3171], ["O", "4e", 0, 0.25, 0.9366], ["O", "16j", 0.1875, 0.0565, 0.1228]]}}, "notes_on_the_results": {"notes": ["The crystal's relaxation began in space group Imma with 18 atoms in the primitive cell, and didn't keep that symmetry.", "Through its 6 O, each Np shares corners with 2 Np (Np–O–Np 141°) and 4 Pu. Through its 6 O, Pu shares corners with 4 Np and 2 Pu (Pu–O–Pu 137°). That count leaves out Cs.", "The magnetic order is undecided, since the runs disagree on how the lowest states rank.", "The band gap is indirect, from the zone-boundary point k = (1, 0, 0) to Γ. Both edges of the gap belong to the majority spin. The least direct gap within one spin lies at Γ. r²SCAN puts the filled 5f levels of neptunium and plutonium too high and the empty ones too low, so the real gap may be much wider than r²SCAN's, as it was by 1.5 to 2 eV in our tests of three dioxides. Here k is in the reciprocal axes of the conventional cell.", "Its bands and formation energy have no values with spin–orbit coupling, since the further runs for that didn't find the crystal's gap again, even without the coupling. In r²SCAN their gaps are 0.95 eV with it and 0.74 eV without it, on their own k-mesh."]}, "run_times": {"relaxation_and_ground_state": ["The learned potential PET-OMat, first guess at the structure, which DFT may not use (18 atoms): 18 s on 4 vCPUs (Intel Xeon).", "r²SCAN single point, 5 runs (18 atoms): from 53 s (72 k-points, light settings) to 2.7 min (72 k-points, spin-polarised, light settings) on 4 vCPUs (Intel Xeon), summing to 8.3 min.", "r²SCAN single point, 23 runs (spin-polarised): from 36 s (18 atoms, 72 k-points, light settings) to 11 min (36 atoms, 36 k-points, light settings) on 16 vCPUs, summing to 91 min.", "r²SCAN relaxation, 2 runs (18 atoms, spin-polarised): 77 s (72 k-points, 6 steps) and 5.9 min (3×3×3 k-mesh, 14 steps) on 16 vCPUs.", "r²SCAN single point with band energies, 3 runs (18 atoms, spin-polarised): from 53 s (16 k-points, bands at 13 k-points) to 1.9 min (5×5×5 k-mesh, bands at 82 k-points) on 16 vCPUs (Intel Xeon), summing to 4.4 min.", "r²SCAN+SOC single point with band energies, 2 runs (18 atoms, 16 k-points): 3.4 min (bands at 13 k-points) and 12 min (with a search for the band edges over many further k-points) on 16 vCPUs (Intel Xeon).", "Together these used 32 vCPU-hours."]}}